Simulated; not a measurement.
{"step": "AlH3(N(CH3)3)* → AlH3* + N(CH3)3*", "covered_by": "Cl*, 8 in the cell, or 6.9 a nm²", "face": "Al₃Sc(111)", "about": "Part of a network of reactions for the thermal atomic layer deposition of Al3Sc on itself. The slab was cut from the crystal at rev-vdW-DF2's lattice (a = 4.094 Å), and is 7.3 Å thick, with its lowest 50% of atoms held and Al and Sc outermost. In rev-vdW-DF2 it had the lowest surface energy of 9 endings of 5 low-index faces that aren't polar, each in its smallest cell, at chemical potentials midway between those of the film's equilibria with its two neighbouring solids. In rev-vdW-DF2's tests of this slab with Cl, CO and an adatom, a finer k-mesh than the energies' moved an energy of adsorption by up to 0.03 eV (2.3%), a wider cell (where the site was the same) by 0.04 eV (2.8%), and more held layers by 0.11 eV (7.6%), where the percentages are of those energies' mean size.", "method": "Plane-wave PAW DFT in our DFT code. rev-vdW-DF2 made the structures and vibrations, from starts that learned potentials proposed, and r²SCAN+rVV10, optB88-vdW and RPBE are single points on those structures. optB88-vdW is close kin to rev-vdW-DF2, so their agreement shows little. RPBE has no dispersion, so it binds large fragments too weakly, to the slab and to each other. A star marks what is adsorbed. Energies are electronic, with no zero-point energy unless they say so. PET-MAD ran with D3 dispersion. The slab is Al48Sc16, with its lowest 32 atoms held, in a cell of 1.16 nm² by 27.5 Å, with a dipole correction. Its k-mesh is 2×2 shifted for structures and 3×3 shifted for energies, which are extrapolated from a Gaussian smearing of 0.2 eV. Each energy had a search for lower electronic states. rev-vdW-DF2's also tested for a magnet, and the other methods have spin only where it found one. In a bond or a structure the slab's atoms are marked (s) and the layer's (l), and z is from the slab's highest atom under the layer alone. Atoms count as bonded within 1.22 times the sum of their covalent radii plus 0.1 Å, and hollows of different stacking aren't told apart. Wavenumbers are with the slab held still, so by the reduced mass the stretch of a bond to one of its atoms is too low, by up to about half where that atom is much the lighter. The layer is held still too, so the stretch of a heavy atom's bond to one of its light atoms can be several times too low. The layer's copies are spectators, and whatever the equation names is added to them. Every structure has that same count, which stay whole on the slab but are arranged anew, and its energy is taken against the layer alone, as its own search arranged it, which needn't be the lowest way. What is added can squeeze the spectators into the rest of a small cell, which can cost more than on a wide face at this coverage. Only a metal atom that is added, bare or in a complex, may bond to spectators, and not if one of its ligands is their like. Any other bond to one counts as another species, and so as another step. Whether such a layer would form, or last at a process's temperature, isn't tested here. Each reactant and product is at its lowest found, in a cell of its own with the whole layer. But AlH3(N(CH3)3)* was sought by landing the free molecule, so a lower form may lie behind a barrier. A path may pass through such a form, and the values still count from the given one.", "the_layer_alone_in_rev-vdW-DF2": {"copies_by_their_bonds": {"Cl to 1 Al and 1 Sc": 4, "Cl to 2 Al and 1 Sc": 4}}, "search": "The learned potential PET-MAD began 36 scans and 80 guesses with the bonds half made, tried tops in 64 further arrangements of the spectators, and refined the lowest. DFT tried 3 of its lowest paths, and a lower one may exist. Moves between sites, of the spectators too, are taken to be faster than the step.", "known_errors": ["Against 15 barriers of small molecules on Ru, Rh, Ir and NiAl, derived from measurements (three are those of functionals that match molecular beams, one of them RPBE), the mean absolute error was 0.41 eV (46% of the mean size) in rev-vdW-DF2, 0.50 (55%) in r²SCAN+rVV10, 0.35 (39%) in optB88-vdW and 0.16 (18%) in RPBE. On average rev-vdW-DF2 put the 7 from the gas 0.56 eV (77%) too low, the 5 splittings on the surface 0.29 eV (31%) too low and the 3 recombinations 0.28 eV (22%) too high. In rev-vdW-DF2, 29 differences between them of over 0.2 eV (0.87 on average) were 58% off, and 86% had the right sign. So rev-vdW-DF2 missed our pass mark (0.2 eV and 25%, with differences under 50% off and 85% right in sign). RPBE met it. Trends between faces are barely tested. No measured case had a halogen, a precursor or a large ligand, or was on Mo or a silicide.", "In all 26 whole reactions that were checked against tabulated enthalpies (of metal halides, carbonyls and RuO₄), all four methods put the way from the gaseous precursor to the film too far uphill, by a mean 1.6 to 1.9 eV a molecule (47% to 57% of the mean size). Their spread doesn't show this error, and how it's shared among the steps is unknown.", "That check is of clean faces. Among spectators only two values were checked, water's binding among O on Ru and CO's barrier to burning among O on Rh (with 0.44 of a layer, against the measured 0.5), and the mean absolute error was 0.18 eV (20% of the mean size) in rev-vdW-DF2, 0.33 (37%) in r²SCAN+rVV10, 0.18 (21%) in optB88-vdW and 0.27 (30%) in RPBE. These are too few for a pass.", "A lower arrangement may exist. A fragment that is no step's reactant has seldom had such a start.", "Of 161 random states and tops on covered faces, a search twice as long from another seed found one lower by over 0.1 eV for 29 (18%), by 1.12 eV at most, and only a higher one for 25. It found one for 1 of the 2 that had none.", "In 14 random cases with no spin in the narrower cells, VASP's r²SCAN+rVV10 gave the saddles' heights over their two ends within 0.008 eV of this program's on average (1.0% of their mean size), and 0.04 eV at worst."], "outcome": "On the lowest proposed path DFT couldn't converge this step's saddle, so the barrier is only an estimate, which may be too high or too low. The top is no stationary point: DFT relaxed it with its reacting coordinates held where PET-MAD's path was highest, and with springs on any other bond within the adsorbate that was about to part. Its distances from the slab were held too, as a first relaxation slid away from that point or was otherwise unsound. ", "top_above_the_reactants_eV": {"clean": {"rev-vdW-DF2": 0.65, "r²SCAN+rVV10": 0.76, "optB88-vdW": 0.63, "RPBE": 0.52}}, "top_above_the_free_molecule_eV": {"clean": {"rev-vdW-DF2": -0.85, "r²SCAN+rVV10": -0.86, "optB88-vdW": -0.87, "RPBE": -0.18}}, "entrance": "PET-MAD pressed the molecule through the layer onto the slab and lifted it off in several ways, and DFT relaxed only the highest point of the lowest one or two, with the height of its centre held and springs that keep its bonds from stretching far, which can raise it. A point whose layer then moved by over 0.8 Å is passed over, so the easiest way in may be lower. It lay 3.1 Å from the slab, and at -0.61 eV against the free molecule in rev-vdW-DF2. So no clear barrier over the gas was seen, but the potential may hide one further in. The layer moved by up to 0.7 Å in that relaxation, so a point further in may lie higher.", "in_rev-vdW-DF2": {"apart": {"AlH3(N(CH3)3)*": "Al to 2 Al and 1 Sc; H to 1 Al; H to 1 Sc"}, "at_the_top": {"bonds_to_the_slab_Å": {"Al1–Al(s)": [2.7], "Al1–Sc(s)": [2.71], "H16–Sc(s)": [2.04], "H17–Sc(s)": [2.1]}, "own_bonds_Å": {"C2–N6": 1.47, "N6–C7": 1.47, "N6–C11": 1.48, "Al1–H15": 1.58, "Al1–H16": 1.71, "Al1–H17": 1.71}, "bader_charge_e": -0.04, "bader_charges_e": {"Al1": 2.01, "C2": 0.31, "N6": -1.01, "C7": 0.31, "C11": 0.3}, "work_function_eV": {"the_layer_alone": 4.94, "with_it": 3.9}, "wavenumbers_cm-1": "83i 34 52 57 93 117 142 170 239 248 286 289 385 405 412 415 442 607 680 795 941 986 1004 1031 1047 1077 1087 1186 1232 1241 1308 1355 1385 1393 1425 1430 1434 1435 1454 1458 1459 1882 2877 2882 2901 2980 2989 2997 3018 3031 3034", "to_the_nearest_spectators_Å": ["H16–Cl(l) 3.23", "Al1–Cl(l) 3.49", "Al1–Cl(l) 3.57"], "structure_Å": "Al1 0.00 0.00 2.20; C2 -0.87 1.08 5.23; H3 -1.77 1.41 4.70; H4 -0.05 1.78 5.01; H5 -1.07 1.11 6.32; N6 -0.50 -0.27 4.79; C7 -1.60 -1.22 5.02; H8 -1.85 -1.30 6.10; H9 -2.49 -0.90 4.47; H10 -1.31 -2.22 4.66; C11 0.71 -0.71 5.52; H12 1.00 -1.72 5.18; H13 1.54 -0.02 5.30; H14 0.52 -0.73 6.61; H15 1.44 0.16 2.84; H16 -1.13 -1.14 1.61; H17 -0.96 1.28 1.61; Sc(s) -1.64 0.07 0.04; Al(s) 1.24 0.01 -0.20; Cl(l) -3.22 -3.58 1.94; Cl(l) 0.35 -3.47 2.05; Cl(l) 1.72 3.12 1.93"}}, "doubts": ["Some of these results are doubtful; see the notes after them."], "notes_on_the_results": {"doubts": ["In rev-vdW-DF2 1 of 6 starts of AlH3(N(CH3)3)* didn't stay as they were. The lowest of those bonded to a spectator, or changed or pushed off one, 0.26 eV below the given state, which may be short-lived.", "On PET-MAD 11 of 56 starts of AlH3(N(CH3)3)* broke up, so it may split where it reaches the slab, as most of those starts put it in a ready hole in the layer. Its state is only the lowest that stayed whole.", "In rev-vdW-DF2 2 of 5 starts of AlH3(N(CH3)3)* on the clean face didn't stay as they were. The lowest of those became AlH2(N(CH3)3)* + H*, 0.21 eV below the given state, which may be short-lived.", "On PET-MAD 14 of 112 starts of AlH3(N(CH3)3)* on the clean face broke up, so it may split as it lands. Its state is only the lowest that stayed whole."]}, "run_times": ["a search for a fragment's layers with the learned potential PET-MAD (80 atoms): 886 s on 16 vCPUs (AMD EPYC).", "anneals by molecular dynamics, and relaxations with a learned potential, and not DFT (72 atoms): 83 s on one shared H100.", "relaxations with a learned potential, and not DFT (72 atoms): 1 s on one shared H100.", "rev-vdW-DF2 relaxation of a slab in our DFT code, 5 runs (72 atoms): 37 to 74 s each on 16 vCPUs (AMD EPYC).", "rev-vdW-DF2 single point on a slab in our DFT code, with a search for lower electronic states, 4 runs (72 to 89 atoms): 20 to 170 s each on 16 vCPUs (AMD EPYC).", "a search for a fragment's poses with the learned potential PET-MAD (81 atoms): 1,122 s on 16 vCPUs (AMD EPYC).", "a search for a step's saddles with the learned potential PET-MAD, 2 runs (81 to 89 atoms): 1,309 to 3,467 s each on 16 vCPUs (AMD EPYC).", "a search for a fragment's poses among spectators with the learned potential PET-MAD (89 atoms): 835 s on 16 vCPUs (Intel Xeon).", "rev-vdW-DF2 search for a saddle and its ends in our DFT code, with the learned potential PET-MAD choosing the steps (89 atoms): 3,167 s on 16 vCPUs (Intel Xeon).", "r²SCAN+rVV10 single point on a slab in our DFT code, with a search for lower electronic states, 2 runs (72 to 89 atoms): 118 to 205 s each on 16 vCPUs (Intel Xeon).", "optB88-vdW single point on a slab in our DFT code, with a search for lower electronic states, 2 runs (72 to 89 atoms): 49 to 91 s each on 16 vCPUs (Intel Xeon).", "RPBE single point on a slab in our DFT code, with a search for lower electronic states, 2 runs (72 to 89 atoms): 25 to 54 s each on 16 vCPUs (AMD EPYC).", "rev-vdW-DF2 relaxation of a held top in our DFT code, with the learned potential PET-MAD choosing the steps (89 atoms): 267 s on 16 vCPUs (Intel Xeon).", "rev-vdW-DF2 force constants of an adsorbate by finite differences in our DFT code, 3 runs (89 atoms): 414 to 1,026 s each on 16 vCPUs (AMD EPYC, Intel Xeon)."]}